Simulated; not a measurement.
{"formula": "SrZn2(AsO4)2", "space_group": "P2_1/c", "property": "point defect", "of": {"defect": "Li on Zn's site", "site": ["Zn", "4e", 0.4276, 0.0735, 0.7217]}, "method": {"name": "HSE06 supercell at one k-point, with the atoms held where r²SCAN left them after a search in PBEsol, and corrected for its size", "program": "VASP 6.6.1, with our DFT code for the band gap and the permittivities, and pydefect 0.10.1 for the correction", "known_error": "Only two deep acceptors' levels were checked, which were 0.06 and 0.13 eV deeper than measured; it binds localised holes less deeply than our study in r²SCAN, by up to 2 eV in the widest gaps."}, "notes": ["This Li has no valence electron left to give once the defect's charge is −1, so at +1 the further holes are on the host's atoms. Only the nearest neighbours are listed, so longer bonds may be left out.", "The remaining notes are on the crystal's structure and ground state.", "The gap in r²SCAN is typically 20 to 30% too narrow, by our tests."], "caution": "Some of these results are doubtful; see the notes after them.", "structure": {"cell": {"a": 8.597, "b": 9.753, "c": 9.278, "beta": 92.06}, "sites": [["Sr", "4e", 0.2487, 0.0834, 0.1149], ["Zn", "4e", 0.0769, 0.6851, 0.0485], ["Zn", "4e", 0.4276, 0.0735, 0.7217], ["As", "4e", 0.0595, 0.0827, 0.7512], ["As", "4e", 0.4503, 0.7033, 0.062], ["O", "4e", 0.0195, 0.0647, 0.312], ["O", "4e", 0.0607, 0.6255, 0.6151], ["O", "4e", 0.0693, 0.2002, 0.6189], ["O", "4e", 0.2382, 0.0664, 0.8324], ["O", "4e", 0.2832, 0.6322, 0.0002], ["O", "4e", 0.4164, 0.2056, 0.5677], ["O", "4e", 0.4283, 0.6331, 0.6186], ["O", "4e", 0.4746, 0.1037, 0.3025]], "relaxed_in": "r²SCAN", "starting_structure": "a measured one from the Crystallography Open Database"}, "values": {"host_band_gap_eV": 5.08, "stable_charges": null, "transition_levels": [{"charges": "+1/0", "above_valence_band_eV": null, "below_conduction_band_eV": null}, {"charges": "0/-1", "above_valence_band_eV": 1.09, "below_conduction_band_eV": 3.98}]}, "ground_state": {"method": "r²SCAN", "program": "our DFT code", "energy_above_hull_meV_per_atom": 0, "magnetic_order": "none"}, "notes_on_the_results": {"notes": ["Charges from +3 to −1 were calculated, in a supercell of 104 atoms whose images lie 12.4 Å apart. There, at one mean-value k-point, away from Γ, VASP relaxed 15 defect structures with PBEsol, and then, with r²SCAN, the best at each charge that the defect held. A relaxation stops, often at its first step in the second functional, once it is predicted to gain under 4 meV more in the first or 8 meV in the second, and that gain is counted. One that runs out of steps may have up to 50 meV left. The size correction (after Kumagai and Oba) uses a static permittivity of 7.1 to 7.6 by axis. Of two sites it is on the one that is lowest at a charge of −1, by 0.08 eV in PBEsol. Its other charges were started only there, and on another site its levels may differ.", "VASP then ran HSE06 on three of the defect's structures and on the perfect cell, with the atoms held. Those are the states that were stable in r²SCAN or might become so, and the hybrid hasn't tested any other charge. The valence-band top is the perfect cell's highest level, moved by r²SCAN's step from its k-point to the true top, and the gap of 5.1 eV is HSE06's by our DFT code.", "As the Fermi level rises through the gap, the defect's charge seems to go from +1 to 0, then −1. (+1/0) isn't settled, and came out 0.97 eV above the valence-band top and 4.11 eV below the conduction-band bottom. (0/−1) lies 1.09 eV above the valence-band top and 3.98 eV below the conduction-band bottom.", "Counting from the valence-band top, the study from r²SCAN's energies, in the same gap, has (+1/0) unsettled at 0.11 eV; (0/−1) at 1.85 eV. That study's energy at a charge of 0 isn't plain r²SCAN's, whose self-interaction tends to spread a carrier. The trapped hole's energy is taken from its orbital, as calculated in the same structure without that carrier.", "At a charge of −1, it has 4 O at 1.93 to 1.95 Å, where Zn had 4 O at 1.92 to 1.98 Å. At a charge of 0, with one unpaired electron and 74% of the atoms' spin on one O, it has 4 O at 1.88 to 2.04 Å, where Zn had 4 O at 1.92 to 1.98 Å. At a charge of +1, it has 4 O at 1.83 to 2.13 Å, where Zn had 4 O at 1.92 to 1.98 Å, and lies 0.5 Å off the site, and one O atom has moved 0.9 Å towards the defect's site, and two O have formed a bond of 1.51 Å.", "At a charge of +1, HSE06 leaves a force of 1.3 eV/Å, net of any in the perfect cell, on an atom, so that state might gain up to some tenths of an eV by relaxing. With self-interaction taken out, the study in r²SCAN traps a hole 1.85 eV from the valence-band top, at a charge of 0. Methods can differ by half an eV or more on such a carrier, even on one structure.", "These further numbers aren't settled. In r²SCAN, a state at a charge of +2 lies 0.38 eV below the two that cross at (+1/0). That study leaves it out, since it can't put a further, loosely held hole on the same footing as the trapped first one, and the hybrid hasn't tested that charge. That leaves the list of stable charges and the level (+1/0) unsettled.", "In the study in r²SCAN, the last hole at a charge of +1 is bound hardly more deeply, if at all, than one that traps itself in the perfect crystal, which gains 0.87 eV with its self-interaction avoided. So it may belong or pass to the host, and that charge may not be stable. HSE06 often makes so wide a gap too narrow, by a few tenths of an eV or, in the widest, by over 2 eV, so levels may lie further from one edge or both than is given, and one just inside the true gap may be missed."]}, "run_times": {"this_property": ["Our DFT code, r²SCAN single point (52 atoms, 16 k-points): 14 s on 16 vCPUs (AMD EPYC).", "Our DFT code, HSE06 single point (52 atoms, 8 k-points): 3.6 min on 32 vCPUs (AMD EPYC).", "Our DFT code, r²SCAN single point with band energies (52 atoms, 36 k-points, bands at 4 k-points): 24 s on 16 vCPUs (AMD EPYC).", "Our DFT code, r²SCAN DFPT Γ-point phonons, permittivity and Born charges with their ground state (52 atoms, 16 k-points, further k-points of its own for the field's response): 5.8 min on 16 vCPUs (AMD EPYC).", "pydefect, finite-size charge corrections, 27 runs: 2 to 3 s each on 4 vCPUs, summing to 70 s.", "Its runs, timed or not, include those on the perfect crystal, and the semilocal search for the defect's structures."]}}